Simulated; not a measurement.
{"formula": "La2ZnFeO6", "space_group": "R-3", "property": "magnetic ground state among collinear orders", "method": {"name": "r²SCAN+U (U = 2.5 eV on Fe)", "program": "dft", "known_error": "On oxides and halides with a U in our tests, it told rightly whether a magnet has a net moment or is an antiferromagnet in 158 of 184, missed measured ordered moments by 0.3 μB on average, and gave an order to 10 of 11 that really have none. Its competing phases and elements may have used any of our builds. Put on one zero, their energies agreed within 0.13 meV per atom in nine of ten, but about one magnetic run in fifty ended in another state."}, "notes": ["The moments are spins alone, and a site's is that within a sphere whose radius is about 0.4 of its atom's shortest bond.", "The polarisation is averaged over about 0.1 eV."], "caution": "Some of these results are doubtful; see the notes after them.", "values": {"magnetic_order": "ferromagnetic", "kind_of_order_is_decided_in_this_method": true, "net_moment_μB_per_formula_unit": 4.0, "magnetisation_T": 0.39, "site_moments_μB": {"Zn": -0.05, "Fe": 3.6}, "spin_polarisation_at_fermi_level_percent": 100, "whole_band_gap_of_the_insulating_spin_eV": 2.8, "list_of_orders": [{"order": "parallel spins", "energy_meV_per_magnetic_atom": 0}, {"order": "spins opposed in 1/6 of the Fe–Fe pairs at 5.49 Å", "energy_meV_per_magnetic_atom": 44}, {"order": "spins opposed in 1/3 of the Fe–Fe pairs at 5.49 Å", "energy_meV_per_magnetic_atom": 80}, {"order": "spins opposed in 2/3 of the Fe–Fe pairs at 5.49 Å", "energy_meV_per_magnetic_atom": 107}, {"order": "spins opposed in all of the Fe–Fe pairs at 5.49 Å", "energy_meV_per_magnetic_atom": 123}]}, "structure": {"cell": {"a": 5.579, "c": 13.341}, "sites": [["La", "6c", 0, 0, 0.2502], ["Zn", "3a", 0, 0, 0], ["Fe", "3b", 0, 0, 0.5], ["O", "18f", 0.0097, 0.4394, 0.2489]], "relaxed_in": "r²SCAN+U (U = 2.5 eV on Fe)", "starting_structure": "a calculated one from the Materials Project"}, "ground_state": {"method": "r²SCAN+U", "program": "dft", "energy_above_hull_meV_per_atom": 24}, "notes_on_the_results": {"notes": ["By their coarse meshes of k-points, the list's energies can be several meV off.", "This is the lowest state found from six collinear starts. The list's distances and energies, per Fe, are from rougher runs with fewer k-points, on the structure relaxed from parallel spins. With the two compared states relaxed and with the full k-points, the best other state of short period (spins opposed in 1/3 of the pairs at 5.49 Å) lies 24 meV per Fe higher. An order that turns over less often, as with two layers up and two down, or unevenly, as with one spin in four, lies closer to parallel spins, at +12.7 meV per Fe with the full k-points, but isn't counted as the best other state. The list leaves out the state without moments, which lies at +2259.", "The best other state, which lay at +80 meV per Fe in the rougher runs, has relaxed into a structure that differs from the ground state's by a strain of up to 3.0% and shifts of up to 0.29 Å. A start with parallel spins that is relaxed from there reaches no clearly lower form.", "The Fe ions lie on a symmetry axis and, by a rough count from the net moment, may have their d level partly filled, and no run started from a Jahn–Teller distortion that alternates from ion to ion. So r²SCAN+U could have missed a gap that needs such a distortion, or an order of the orbitals or charges.", "The electrons with a U may settle in several states, and this is the lowest that a search found in this cell.", "It is a half-metal, with its gap in the minority spin.", "The crystal comes out as a metal with its U, which suits insulators: a U favours moments, and an order of charges or orbitals that would open a gap can be missed."]}}